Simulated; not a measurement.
{"series": "on α-cristobalite SiO₂(101) with 4.9 single silanols per nm²: first In(NMe₂)₃ monomer binds at O–H and loses NMe₂ as HNMe₂; and in this step HY replaces the grafted group's NMe₂ with Y, releasing HNMe₂", "what_changes": "the molecule HY", "about": "These values are gathered from the members' own records, and the series may have further members that aren't given here. A pair of members is compared in the methods that have both. The methods disagree on it if two put it in opposite orders, each by more than any stated margin, and it's otherwise too close to tell if one is within that margin. Signs are counted likewise. A percentage is null where the mean size is within the margin. Agreement between methods doesn't show that they're right.", "quantities": [{"quantity": "the adsorption energy, in eV"}, {"quantity": "the reaction energy, in eV", "methods_and_checks": [{"for": ["H₂O"], "about": "Plane-wave PAW DFT on slabs in VASP 6.6.1, with no zero-point terms. A learned potential proposed the structures, r²SCAN+rVV10 converged them, and any other method is a single point on those. This sort of step missed our check against measurements. Against 4 measured apparent activation energies, of silanes with silica's OH and of water with Al–CH₃, with zero-point terms added, r²SCAN+rVV10 was off by 0.27 eV on average (31% of their mean size), and too low in 2. On the same structures the error was 0.26 eV (30%) in HSE06-D3(BJ), 0.28 eV (33%) in rev-vdW-DF2, 0.48 eV (56%) in RPBE. Of 5 differences over 0.3 eV between those cases, r²SCAN+rVV10 had the right sign in 3, and was off by 0.45 eV (55%) on average. One reference was measured in supercritical CO₂, and one is our slope through two measured rates. No barrier of a metal precursor, or on a nitride, was checked. As a rough test of energies, one molecule's ligand exchanges in r²SCAN+rVV10 released this share of a whole cycle's measured heat, which includes the film's condensation: 72% for Al₂O₃. These checks, and any counts of repeated searches, are from calculations in our DFT code, another code. On our DFT code's structures for 81 cases, VASP's barriers and energies differed from that code's by a mean 0.016 eV in r²SCAN+rVV10 (1.4% of their mean size), by 0.009 eV or less in HSE06-D3(BJ) and RPBE (under 1%), and by 0.031 eV in rev-vdW-DF2 (3%). In the 38 quickest of 64 cases that were repeated whole, r²SCAN+rVV10's values differed by a median 0.013 eV (1%). But three of those searches ended with another path or site, and had values up to fourfold, or 1.5 eV, apart. RPBE has no dispersion term, so can put a state that dispersion binds, as it does a large adsorbed molecule, far too high. The methods' agreement is therefore also counted without it."}, {"for": ["NH₃"], "about": "Plane-wave PAW DFT on slabs in VASP 6.6.1, with no zero-point terms. A learned potential proposed the structures, r²SCAN+rVV10 converged them, and any other method is a single point on those. This sort of step missed our check against measurements. Against 4 measured apparent activation energies, of silanes with silica's OH and of water with Al–CH₃, with zero-point terms added, r²SCAN+rVV10 was off by 0.27 eV on average (31% of their mean size), and too low in 2. On the same structures the error was 0.26 eV (30%) in HSE06-D3(BJ), 0.28 eV (33%) in rev-vdW-DF2, 0.48 eV (56%) in RPBE. Of 5 differences over 0.3 eV between those cases, r²SCAN+rVV10 had the right sign in 3, and was off by 0.45 eV (55%) on average. One reference was measured in supercritical CO₂, and one is our slope through two measured rates. No barrier of a metal precursor, or on a nitride, was checked. As a rough test of energies, one molecule's ligand exchanges in r²SCAN+rVV10 released this share of a whole cycle's measured heat, which includes the film's condensation: 72% for Al₂O₃. These checks, and any counts of repeated searches, are from calculations in our DFT code, another code. On our DFT code's structures for 81 cases, VASP's barriers and energies differed from that code's by a mean 0.016 eV in r²SCAN+rVV10 (1.4% of their mean size), by 0.009 eV or less in HSE06-D3(BJ) and RPBE (under 1%), and by 0.031 eV in rev-vdW-DF2 (3%). In the 38 quickest of 64 cases that were repeated whole, r²SCAN+rVV10's values differed by a median 0.013 eV (1%). But three of those searches ended with another path or site, and had values up to fourfold, or 1.5 eV, apart. RPBE has no dispersion term, so can put a state that dispersion binds, as it does a large adsorbed molecule, far too high. The methods' agreement is therefore also counted without it. A value “on a cluster” is a hybrid's on the slab, corrected to the named method on a cluster that is cut from it, and so isn't independent of that hybrid's."}], "members": [{"member": "H₂O", "note": "Its own record lists a doubt. It counts from a metastable form of the surface, which other members may not.", "r²SCAN+rVV10": -0.18, "HSE06-D3(BJ)": -0.16, "rev-vdW-DF2": -0.13, "RPBE": -0.49}, {"member": "NH₃", "note": "Its own record lists a doubt. It counts from a metastable form of the surface, which other members may not. Its largest rise ends at a product far above its lowest.", "r²SCAN+rVV10": -0.01, "HSE06-D3(BJ)": -0.04, "rev-vdW-DF2": 0.01, "RPBE": -0.29}], "agreement": {"margin": 0.03, "all methods but RPBE": {"on_each_member's_sign": {"agree": 1, "disagree": 0, "too_close_to_tell": 1}, "on_each_pair's_order": {"agree": 1, "disagree": 0}}, "all methods": {"on_each_member's_sign": {"agree": 1, "disagree": 0, "too_close_to_tell": 1}, "on_each_pair's_order": {"agree": 1, "disagree": 0}}, "HSE06-D3(BJ) against r²SCAN+rVV10": {"on_each_member's_sign": {"agree": 1, "disagree": 0, "too_close_to_tell": 1}, "on_each_pair's_order": {"agree": 1, "disagree": 0}, "mean_difference": -0.005, "mean_absolute_difference_as_percent_of_the_mean_size": 26.3, "mean_absolute_difference_in_changes_between_members_as_percent_of_their_mean_size": 29.4}, "rev-vdW-DF2 against r²SCAN+rVV10": {"on_each_member's_sign": {"agree": 1, "disagree": 0, "too_close_to_tell": 1}, "on_each_pair's_order": {"agree": 1, "disagree": 0}, "mean_difference": 0.035, "mean_absolute_difference_as_percent_of_the_mean_size": 36.8, "mean_absolute_difference_in_changes_between_members_as_percent_of_their_mean_size": 17.6}, "RPBE against r²SCAN+rVV10": {"on_each_member's_sign": {"agree": 1, "disagree": 0, "too_close_to_tell": 1}, "on_each_pair's_order": {"agree": 1, "disagree": 0}, "mean_difference": -0.295, "mean_absolute_difference_as_percent_of_the_mean_size": 310.5, "mean_absolute_difference_in_changes_between_members_as_percent_of_their_mean_size": 17.6}}}]}